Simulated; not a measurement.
{"formula": "HgCd2Te2Se", "space_group": "Cmc2_1", "property": "refractive index and optical absorption", "method": {"name": "r²SCAN+rVV10 by independent particles, moved to HSE06's gap, without excitons, local fields, phonons or spin–orbit coupling", "program": "dft", "known_error": "In our tests on 54 crystals with direct gaps over 1.2 eV, it missed the refractive index measured below the gap by 3% on average, while Abbe numbers were about a quarter too high, and absorption near the edge was often only half the measured."}, "notes": ["The onsets share the error of HSE06's gap. In our tests on 150 semiconductors to which it gave 1 to 4 eV, HSE06 missed the measured gap by 0.3 eV on average, and was up to about 1 eV too narrow in ionic ones.", "The remaining notes are on the crystal's structure and ground state.", "Without spin–orbit coupling, a narrow gap in r²SCAN+rVV10 of a compound of Sb, Te, Hg or Tl can be too wide as well as too narrow.", "With spin–orbit coupling a gap in r²SCAN+rVV10 is usually too narrow, so it needn't be nearer the real one than the gap without."], "caution": "Some of these results are doubtful; see the notes after them.", "structure": {"cell": {"a": 13.528, "b": 7.801, "c": 7.404}, "sites": [["Hg", "4a", 0, 0.1631, 0], ["Cd", "8b", 0.158, 0.3232, 0.4751], ["Te", "8b", 0.1656, 0.3336, 0.8561], ["Se", "4a", 0, 0.1575, 0.361]], "relaxed_in": "r²SCAN+rVV10", "starting_structure": "a calculated one from the Alexandria database"}, "values": {"refractive_index_at_long_wavelengths": 2.82, "electronic_permittivity": 7.94, "refractive_index_at_589_nm": 3.01, "refractive_index_at_589_nm_by_polarisation": {"along a": 3.04, "along b": 2.99, "along c": 3.01}, "birefringence_at_long_wavelengths": 0.024, "birefringence_at_589_nm": 0.051, "abbe_number": null, "onset_of_direct_absorption_at_1_per_μm_eV": 1.08, "onset_above_band_gap_eV": 0.07, "onset_of_direct_absorption_at_10_per_μm_eV": 2.46, "direct_absorption_at_589_nm_per_μm": 7.5, "efficiency_of_an_ideal_solar_cell_0.5_μm_thick_by_direct_absorption_percent": 29.4}, "ground_state": {"method": "r²SCAN+rVV10", "program": "dft", "energy_above_hull_meV_per_atom": 35, "magnetic_order": "none"}, "notes_on_the_results": {"notes": ["Every transition is moved up by 0.42 eV, which makes the least direct gap 1.01 eV, as in HSE06. That is also its band gap.", "The transition across r²SCAN+rVV10's least direct gap, at Γ, is allowed: its Kane energy 2|p|²/m is 3.44 eV, as a mean over polarisations (0.00 along a, 10 along b and 0.00 along c). Another strong transition lies only 0.06 eV higher, and isn't counted.", "The polarisations' onsets lie close together: their spread, from where one reaches 1 per μm to where all do, is 0.08 eV.", "Up to 8 eV, the mean ε₂, smoothed, has peaks of 9.3 at 4.0 eV and 11 at 6.2 eV.", "Light of 589 nm lies above the direct gap, so the index there is the real part of a complex one, which we haven't tested and which can change fast with the wavelength. The mean index rises by 0.1580 from 656 to 486 nm, for an Abbe number of 12.7, which doesn't count, since the crystal absorbs at or near those wavelengths.", "Sunlight (AM1.5G) offers 47.7 mA/cm² above the band gap of 1.01 eV, of which a film 500 nm thick on a mirror, with no reflection at its front, absorbs 44.5. With only the radiative loss of a perfect absorber with that gap, a film's efficiency would be 29.4%.", "Spin–orbit coupling, which is left out, narrows the least direct gap by 0.23 eV, and may move the onsets by as much. The absorption at 589 nm could then be much stronger."]}, "run_times": {"this_property": ["HSE06 single point (12 atoms, 36 k-points): 22 s on 16 vCPUs (AMD EPYC).", "r²SCAN+rVV10 single point with independent-particle optics, 2 runs (12 atoms, 96 k-points): 50 s (1 k-point for the optics, 20 empty bands) and 16 min (68 empty bands) on 4 vCPUs (AMD EPYC).", "Together these used 72 vCPU-minutes."]}}